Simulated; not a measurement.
{"formula": "AgGaTe2", "space_group": "I-42d", "property": "piezoelectric response", "method": {"name": "r²SCAN+rVV10, from the Berry phases and stresses of strained cells, the Born charges and the vibrations at Γ, at 0 K, with the response to a field in r²SCAN", "program": "dft", "known_error": "In our tests of r²SCAN on three crystals like wurtzite, d₃₃ was 2 to 20% from the measured one, and a soft crystal's coefficients, or those whose electrons' and atoms' parts largely cancel, can be much further off."}, "notes": ["The coefficients are the independent ones of one domain, in Voigt's notation, with x along a and y in the plane of a and b. e is for a held strain, and d for a free crystal.", "The values leave out spin–orbit coupling.", "The remaining notes are on the crystal's structure and ground state.", "r²SCAN+rVV10 puts Cu's and Ag's filled d levels too high, so such a compound's gap is typically 0.6 to 1.1 eV too narrow, and can close.", "With spin–orbit coupling a gap in r²SCAN+rVV10 is usually too narrow, so it needn't be nearer the real one than the gap without."], "caution": "Some of these results are doubtful; see the notes after them.", "values": {"largest_longitudinal_e_C_per_m2": null, "largest_longitudinal_d_pC_per_N": null, "largest_shear_d_pC_per_N": null, "size_of_hydrostatic_d_pC_per_N": null, "largest_longitudinal_g_mV_m_per_N": null, "largest_thickness_coupling_k2_percent": null, "largest_shear_thickness_coupling_k2_percent": null, "largest_clamped_film_e31f_C_per_m2": null, "largest_harvesting_figure_GPa": null, "e_C_per_m2": null, "d_pC_per_N": null}, "structure": {"cell": {"a": 6.327, "c": 12.05}, "sites": [["Ag", "4a", 0, 0, 0], ["Ga", "4b", 0, 0, 0.5], ["Te", "8d", 0.2684, 0.25, 0.125]], "relaxed_in": "r²SCAN+rVV10", "starting_structure": "a measured one from the Crystallography Open Database"}, "ground_state": {"method": "r²SCAN+rVV10", "program": "dft", "energy_above_hull_meV_per_atom": 0, "magnetic_order": "none"}, "notes_on_the_results": {"notes": ["The numbers that follow are only as calculated, and are too unsure to count as results. The response to a field didn't converge with the k-points. The DFT code puts the error of ε∞ at 0.69.", "Piezoelectric stress coefficients, with x along a and y in the plane of a and b: e₁₄ = 0.08 and e₃₆ = −0.06 C/m². Strain coefficients, for a free crystal, as calculated but too unsure to count: d₁₄ = 3.4 and d₃₆ = −2.6 pC/N.", "Elastic constants, with the atoms free and no field: C₁₁ = 65.8, C₁₂ = 41.6, C₁₃ = 42.7, C₃₃ = 61.0, C₄₄ = 23.6 and C₆₆ = 24.5 GPa.", "The longitudinal e is largest in size along (x, y, z) = (0.58, 0.58, 0.58), at +0.04 C/m². Of that, −0.66 comes from the electrons with the atoms held, and +0.70 from the atoms' shifts.", "A plate's most nearly longitudinal thickness vibration has a coupling k² of under 0.1%, however the plate is cut. A shear thickness vibration's k² is up to 0.3%, with the normal along the lattice's [110].", "In a film that its substrate holds in the plane, the transverse coefficient e₃₁,f, which is the charge on its faces for a stretch in the plane, is up to 0.09 C/m² in size, with the film's normal along (x, y, z) = (0.44, 0.44, 0.79). The harvesting figure e₃₁,f²/ε is up to 0.1 GPa, with the normal along (x, y, z) = (0.44, 0.44, 0.79), where the film's relative permittivity is 12.2.", "In size, the largest longitudinal d is 0.8 pC/N, along (x, y, z) = (0.58, 0.58, 0.58). The largest voltage coefficient g of a plate with electrodes on its faces, which is d over the free crystal's permittivity, both along its normal, is 7.5 mV m/N, along (x, y, z) = (0.58, 0.58, 0.57). The largest shear coefficient of any cut is 3.4 pC/N in size, with the field along a, and the shear in the plane normal to the field. The crystal isn't polar, so an equal pressure on all sides gives no polarisation.", "No total e here reaches 0.1 C/m², and two programs' values can differ by 0.02 C/m², so e and the figures that follow from it are rough.", "The remaining notes are on the crystal's structure and ground state.", "Learned potentials relaxed some other structures of this formula and put them higher, and DFT didn't calculate them, so one may still be lower."]}, "run_times": {"this_property": ["r²SCAN+rVV10 finite-difference Γ-point phonons with their ground state (8 atoms, 147 k-points): 3.2 min on 16 vCPUs (AMD EPYC).", "r²SCAN DFPT permittivity and Born charges with their ground state (8 atoms, 147 k-points, 320-point k-mesh for the field's response in a reduced basis): 4.3 min on 16 vCPUs (Intel Xeon).", "r²SCAN DFPT permittivity and Born charges with their ground state (8 atoms, 800 k-points, 1,920-point k-mesh for the field's response in a reduced basis): 15 min on 32 vCPUs (Intel Xeon).", "r²SCAN+rVV10 single point with Berry-phase polarisation, 3 runs (8 atoms, 7×7×7 k-mesh): 53 to 68 s each on 4 vCPUs (AMD EPYC), summing to 3.1 min.", "r²SCAN+rVV10 single point with Berry-phase polarisation, 2 runs (8 atoms, 7×7×7 k-mesh): 84 to 96 s each on 16 vCPUs.", "Together these used 11 vCPU-hours."]}}